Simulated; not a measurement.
{"formula": "RuAsTe", "space_group": "P2_1/c", "property": "point defect", "of": {"defect": "As vacancy"}, "method": {"name": "DD-RSH-CAM supercell at one k-point, with the atoms held where r²SCAN left them after a search in PBEsol, and corrected for its size", "program": "VASP 6.6.1, with our DFT code for the band gap and the permittivities, our DFT code for the step to the valence-band top, and pydefect 0.10.1 for the correction", "known_error": "This sort of defect wasn't checked systematically, but donors' levels deeper than 0.1 eV were 0.4 eV from measured ones on average, and anion vacancies' 0.2 eV. Any check of this hybrid's levels against measurement, here or in the notes, used r²SCAN's step from the supercell's highest filled level to the valence-band top. None was repeated with the hybrid's own step, which is used here. That step is calculated in our DFT code, and is taken to be the same in VASP."}, "notes": ["Charges from +3 to −3 were calculated, in a supercell of 48 atoms whose images lie 9.5 Å apart. There, at one mean-value k-point, away from Γ, VASP relaxed 19 defect structures with PBEsol, and then, with r²SCAN, the best at each charge that the defect held. A relaxation stops, often at its first step in the second functional, once it is predicted to gain under 4 meV more in the first or 8 meV in the second, and that gain is counted. One that runs out of steps may have up to 50 meV left. The size correction (after Kumagai and Oba) uses a static permittivity of 23 to 28 by axis."], "caution": "The crystal's structure or ground state is in some doubt; see the notes after the results.", "values": {"host_band_gap_eV": 1.56, "stable_charges": [1, 0, -1], "transition_levels": [{"charges": "+1/0", "above_valence_band_eV": 0.12, "below_conduction_band_eV": 1.44}, {"charges": "0/-1", "above_valence_band_eV": 0.6, "below_conduction_band_eV": 0.96}]}, "structure": {"cell": {"a": 6.396, "b": 6.327, "c": 6.439, "beta": 113.39}, "sites": [["Ru", "4e", 0.215, 0.009, 0.2056], ["As", "4e", 0.1462, 0.1436, 0.8309], ["Te", "4e", 0.344, 0.6247, 0.134]], "relaxed_in": "r²SCAN", "starting_structure": "a calculated one from the Materials Project"}, "ground_state": {"method": "r²SCAN", "program": "our DFT code", "energy_above_hull_meV_per_atom": 0, "magnetic_order": "none"}, "notes_on_the_results": {"notes": ["VASP then ran DD-RSH-CAM on four of the defect's structures and on the perfect cell, with the atoms held. Those are the states that were stable in r²SCAN or might become so, and the hybrid hasn't tested any other charge. The valence-band top is the perfect cell's highest level, moved by DD-RSH-CAM's own step from its k-point to the true top, and the gap of 1.6 eV is DD-RSH-CAM's by our DFT code. These values leave out spin–orbit coupling, which narrows the ground state's gap by 0.04 eV. The step from the perfect cell's highest filled level to the valence-band top is 0.16 eV, by two DD-RSH-CAM runs in our DFT code on r²SCAN's structures: the perfect supercell at its one k-point, and the crystal's own cell on a k-mesh. Having only one k-point shifts that level, usually downwards through the exact exchange, and counting the step from it cancels that error. DD-RSH-CAM's share of exact exchange falls from 100% at short range to 6% at long range, which is the inverse of the crystal's electronic permittivity, and is half way between at 0.3 Å. Where a band edge is made of d levels whose shell isn't full, DD-RSH-CAM's gap can be far too wide: by 1 to 3 eV in the monoxides from MnO to NiO (Liu et al., 2020, J. Phys.: Condens. Matter 32, 015502). In our tests it is 0.7 eV too wide in TiO₂, whose shell is empty, and in LiCoO₂, whose cobalt has no moment, it is 6.5 eV where HSE06 gives 4.2.", "As the Fermi level rises through the gap, the defect's charge goes from +1 to 0, then −1. (+1/0) lies 0.12 eV above the valence-band top and 1.44 eV below the conduction-band bottom. (0/−1) lies 0.60 eV above the valence-band top and 0.96 eV below the conduction-band bottom.", "At a charge of +1, its 3 nearest Ru (at first 2.43 Å away) move about 0.05 Å outwards, and its nearest Te (at first 2.71 Å away) moves about 0.35 Å inwards. At a charge of 0, with one unpaired electron and 77% of the atoms' spin on two Ru, its 3 nearest Ru (at first 2.43 Å away) move about 0.1 Å outwards, and its nearest Te (at first 2.71 Å away) moves about 0.35 Å inwards. At a charge of −1, its 3 nearest Ru (at first 2.43 Å away) move about 0.15 Å outwards, and its nearest Te (at first 2.71 Å away) moves about 0.35 Å inwards.", "In DD-RSH-CAM some of the charge is in a band at a charge of +2, so that state is left out.", "The remaining notes are on the crystal's structure and ground state.", "Without spin–orbit coupling, a narrow gap in r²SCAN of a compound of Sb, Te, Hg or Tl can be too wide as well as too narrow."]}, "run_times": {"this_property": ["Our DFT code, r²SCAN DFPT permittivity and Born charges with their ground state (12 atoms, 96 k-points, further k-points of its own for the field's response): 57 s on 16 vCPUs (AMD EPYC).", "Our DFT code, RPA@r²SCAN dielectric matrix at one q-point with its ground state (12 atoms, 4 k-points, 998 empty bands, 150 eV screening cutoff): 47 s on 16 vCPUs (Intel Xeon).", "Our DFT code, DD-RSH-CAM single point (12 atoms, 72 k-points): 2.7 min on 16 vCPUs (Intel Xeon).", "Our DFT code, DD-RSH-CAM's screened stand-in single point with band energies (12 atoms, 72 k-points, bands at 6 k-points): 5.0 min on 16 vCPUs (Intel Xeon).", "Our DFT code, r²SCAN single point (12 atoms, 40 k-points): 11 s on 4 vCPUs (Intel Xeon 6975P-C).", "Our DFT code, HSE06 single point with band energies (12 atoms, 72 k-points, bands at 6 k-points): 6.1 min on 16 vCPUs (Intel Xeon).", "Our DFT code, r²SCAN single point with band energies (12 atoms, 80 k-points, bands at 4 k-points): 11 s on 4 vCPUs (Intel Xeon).", "Our DFT code, r²SCAN DFPT Γ-point phonons, permittivity and Born charges with their ground state (12 atoms, 96 k-points, further k-points of its own for the field's response): 6 s on one H100 GPU.", "pydefect, finite-size charge corrections, 26 runs: 1 to 4 s each on 4 vCPUs, summing to 59 s.", "Our DFT code, DD-RSH-CAM single point of the perfect supercell for the step to the valence-band top (48 atoms, 1 k-point): 31 s on 16 vCPUs (Intel Xeon).", "Our DFT code, DD-RSH-CAM single point with band edges for the step to the valence-band top (12 atoms, 100 k-points): 34 s on 16 vCPUs (Intel Xeon).", "Its runs, timed or not, include those on the perfect crystal, and the semilocal search for the defect's structures."]}}